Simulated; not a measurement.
{"formula": "SnO2", "space_group": "P4_2/mnm", "property": "a dopant's or impurity's charge states, levels and formation energy", "of": {"defect": "Cl on O's site"}, "series": ["Guests on O's site in SnO2 (P4_2/mnm)", "Cl on O's site in different crystals"], "results": {"r²SCAN": {"method": {"name": "r²SCAN supercell at one k-point, searched from several starting structures in PBEsol, corrected for its size, and set against HSE06's band edges, with the energies of the states that are stable or nearly so from a larger supercell of 144 atoms", "program": "VASP 6.6.1 for the supercells and the alignment of the band edges, and our DFT code for the host's permittivities, gap in HSE06 and competing phases, with our own scripts for the search, the relaxations and the size correction", "known_error": "As it's run here, 16 levels of single donors were 0.12 eV from measured ones on average, or 39% of their mean depth. It gave no value for 4 more, which may be the harder ones. The tests of the method as it's run here weren't blind: the calculation, and our rules for which values count, were refined after results on those cases had been seen, though nothing was fitted to them. With earlier builds and no larger supercell, a blind test missed our pass mark on 20 donors, whose depths were 0.15 eV from measured ones on average (75% of the mean depth). Formation energies were checked only for 8 interstitial 3d metals in Si, and were 0.43 eV (16%) from measured ones on average, and mostly too low.", "formation_energies": "They are VASP's, all lowered by 0.17 eV, which is our DFT code's difference from it on single points at a charge of +1, each with its own elements. That is because VASP's PAW files here are lighter."}, "values": {"host_band_gap_in_HSE06_eV": 2.85, "stable_charges": [1, 0], "further_charges_may_be_stable": true, "transition_levels": [{"charges": "+1/0", "rests_on": "a hydrogen-like model with r²SCAN's band mass", "above_valence_band_eV": 2.83, "below_conduction_band_eV": 0.02, "kind": "shallow donor"}], "formation_energy_with_fermi_level_at_valence_band_top_eV": {"+1": -0.17, "0": 2.66}, "formation_energy_with_fermi_level_in_mid_gap_eV": 1.26, "growth_for_these_energies": {"favours_the_defect": "most", "chemical_potentials_from_elements_at_0_K_eV": {"Cl": -1.71, "O": -2.81}, "in_equilibrium_with": ["solid SnCl₂ from the Materials Project"]}}, "bader_charges": {"method": "Bader's partition of r²SCAN's density in our DFT code, on VASP's structures and spins, in units of e. They are usually much smaller than formal charges.", "by_the_cell's_charge": {"+1": {"guest": -0.6, "atom_that_it_replaces": -1.31, "nearest_neighbours": [{"element": "Sn", "count": 3, "mean_charge": 2.58, "in_the_perfect_crystal": 2.63}, {"element": "O", "count": 5, "mean_charge": -1.3, "in_the_perfect_crystal": -1.31}]}}}, "second_code": {"method": "Our DFT code repeated the stable states in r²SCAN as single points on VASP's structures and spins, with its own PAW files and its own energies of the elements. It then searched each for a lower electronic state, with the spin free and the atoms held. The structures, the band edges, any change in a larger supercell and any hydrogen-like estimate are taken from the first calculation, so those aren't checked.", "formation_energy_from_the_elements_in_mid_gap": {"VASP_eV": 2.53, "dft_eV": 2.35, "difference_as_percent": -6.8}, "search_by_charge": {"+1": "It found no state more than 0.05 eV lower."}}}, "HSE06": {"method": {"name": "HSE06 supercell at one k-point, with the atoms relaxed from where r²SCAN left them after a search in PBEsol, and corrected for its size, with r²SCAN's changes of energy in a larger supercell of 144 atoms", "program": "Our DFT code, after the semilocal runs in VASP 6.6.1, with our own scripts for the search, the relaxations and the size correction", "known_error": "As it's run here, 19 levels of single donors were 0.10 eV from measured ones on average, or 32% of their mean depth. It gave no value for 1 more, which may be the harder ones. The tests of the method as it's run here weren't blind: the calculation, and our rules for which values count, were refined after results on those cases had been seen, though nothing was fitted to them. With an earlier build of VASP, no larger supercell and the atoms held, a blind test missed our pass mark on 20 donors, whose depths were 0.13 eV from measured ones on average (59% of the mean depth)."}, "values": {"host_band_gap_eV": 2.86, "stable_charges": [1, 0], "further_charges_may_be_stable": true, "transition_levels": [{"charges": "+1/0", "rests_on": "a hydrogen-like model with r²SCAN's band mass", "above_valence_band_eV": 2.84, "below_conduction_band_eV": 0.03, "kind": "shallow donor"}]}}, "DD-RSH-CAM": {"method": {"name": "DD-RSH-CAM supercell at one k-point, with the atoms relaxed from where r²SCAN left them after a search in PBEsol, and corrected for its size, with r²SCAN's changes of energy in a larger supercell of 144 atoms", "program": "Our DFT code, after the semilocal runs in VASP 6.6.1, with our own scripts for the search, the relaxations and the size correction", "known_error": "As it's run here, 20 levels of single donors were 0.15 eV from measured ones on average, or 50% of their mean depth, and mostly too deep. The tests of the method as it's run here weren't blind: the calculation, and our rules for which values count, were refined after results on those cases had been seen, though nothing was fitted to them. With an earlier build of VASP, no larger supercell and the atoms held, a blind test missed our pass mark on 17 donors, whose depths were 0.19 eV from measured ones on average (79% of the mean depth)."}, "values": {"host_band_gap_eV": 4.14, "stable_charges": [1, 0], "further_charges_may_be_stable": true, "transition_levels": [{"charges": "+1/0", "rests_on": "a hydrogen-like model with r²SCAN's band mass", "above_valence_band_eV": 4.12, "below_conduction_band_eV": 0.03, "kind": "shallow donor"}]}}}, "agreement": "The functionals r²SCAN, HSE06 and DD-RSH-CAM agree that this defect can turn positive (a donor level), and that it is stable at a charge of +1 and 0. A level counts here however deep it is, and needn't dope the crystal. Further charges may be stable in each. The one level that can be compared is (+1/0): r²SCAN, HSE06 and DD-RSH-CAM make it shallow by the same hydrogen-like model, and differ by 1% of the gap. These results aren't independent: the hybrids start from r²SCAN's structures and spins, or from each other's, and try no other charge, and r²SCAN takes HSE06's band edges.", "formation_energy_from_the_elements_in_mid_gap": {"about": "The guest comes from its element at 0 K, and any atom that it replaces returns to its own, so no compound limits their chemical potentials. The Fermi level is in the middle of HSE06's gap, and each method has its own lowest charge there. The elements have r²SCAN's structures and magnetic orders in each method, but for weak moments and moves worth under 0.05 eV, and any change that r²SCAN found in a larger supercell is added in each. Unless it's noted otherwise, the r²SCAN and rev-vdW-DF2 values are VASP's, shifted by our DFT code's difference from it on single points in r²SCAN. The HSE06 value comes from the same code and supercells as its levels, with no dispersion forces. The rev-vdW-DF2 value comes from single points in VASP on r²SCAN's structures and spins, at each charge within 0.5 eV of the lowest in r²SCAN. HSE06's and rev-vdW-DF2's formation energies haven't been checked against measurements.", "r²SCAN": {"program": "VASP, shifted towards our DFT code", "charge": 1, "energy_eV": 2.35}, "HSE06": {"program": "our DFT code", "charge": 1, "energy_eV": 2.29, "by_charge_with_fermi_level_at_valence_band_top_eV": {"+1": 0.86}}, "rev-vdW-DF2": {"program": "VASP, shifted towards our DFT code", "charge": 1, "energy_eV": 2.35}, "agreement": {"on_the_sign": "they agree", "spread_eV": 0.06, "spread_as_percent_of_the_mean_size": 3}}, "explaining_quantities": {"about": "These are for the first supercell, and the charges that came out stable, except those whose energy is only an estimate. Each functional relaxes from the last one's structure, and stops once it's predicted to gain under 8 meV more (16 in r²SCAN, after its first step), so distances may be a few hundredths of an Å off its own minimum, or still the last one's. One k-point can split bonds that should be equal, by as much as 6% for a soft centre in a narrow gap, and so a splitting of that size doesn't show a real distortion. A guest's move off its site may be false too. Orbitals are Kohn–Sham ones at the supercell's one k-point, which misses the band edges, and count from that functional's own valence-band top with no correction for the cell's charge, so they aren't transition levels. The nearest atoms needn't all be bonded.", "host_band_edges_on_r²SCAN's_structure_with_the_mean_potentials_aligned": {"r²SCAN": {"valence_band_top_eV": 0.0, "conduction_band_bottom_eV": 1.8}, "HSE06": {"valence_band_top_eV": -0.92, "conduction_band_bottom_eV": 1.93}}, "host_static_permittivity_in_r²SCAN_principal_values": [9.6, 12.0, 12.0], "r²SCAN": {"moments_and_shares": "within VASP's atomic spheres", "nearest_atoms_of_the_replaced_atom_Å": {"Sn": [2.06, 2.07, 2.07]}, "by_charge": {"+1": {"nearest_atoms_Å": {"Sn": [2.33, 2.39, 2.39], "O": [2.75, 2.82, 2.82, 2.82, 2.83]}, "guest_off_its_site_Å": 0.31, "largest_move_of_a_host_atom_Å": 0.34, "the_cell's_moment_μB": 0, "highest_filled_orbital": {"eV": -0.22, "percent_on_the_guest": 0}, "lowest_empty_orbital": {"eV": 2.72, "percent_on_the_guest": 1}}}}, "HSE06": {"moments_and_shares": "Hirshfeld's and Voronoi's, in our DFT code", "nearest_atoms_of_the_replaced_atom_Å": {"Sn": [2.06, 2.06, 2.06]}, "by_charge": {"+1": {"nearest_atoms_Å": {"Sn": [2.36, 2.4, 2.4], "O": [2.74, 2.82, 2.82, 2.83, 2.83]}, "guest_off_its_site_Å": 0.3, "largest_move_of_a_host_atom_Å": 0.37, "the_cell's_moment_μB": 0, "highest_filled_orbital": {"eV": -0.21, "percent_on_the_guest": 1}, "lowest_empty_orbital": {"eV": 3.82, "percent_on_the_guest": 1}}}}, "DD-RSH-CAM": {"moments_and_shares": "Hirshfeld's and Voronoi's, in our DFT code", "nearest_atoms_of_the_replaced_atom_Å": {"Sn": [2.06, 2.06, 2.07]}, "by_charge": {"+1": {"nearest_atoms_Å": {"Sn": [2.36, 2.4, 2.4], "O": [2.74, 2.82, 2.83, 2.84, 2.84]}, "guest_off_its_site_Å": 0.29, "largest_move_of_a_host_atom_Å": 0.37, "the_cell's_moment_μB": 0, "highest_filled_orbital": {"eV": -0.2, "percent_on_the_guest": 1}, "lowest_empty_orbital": {"eV": 5.16, "percent_on_the_guest": 1}}}}}, "structure": {"host": {"relaxed_in": "r²SCAN", "relaxed_by": "our DFT code", "cell": {"a": 4.759, "c": 3.201}, "sites": [["Sn", "2a", 0, 0, 0], ["O", "4f", 0.3059, 0.3059, 0]], "starting_structure": "a measured one from the Crystallography Open Database"}, "defect_in_r²SCAN": {"supercell_vectors_Å": [[9.519, 0.0, 0.0], [0.0, 9.519, 0.0], [0.0, 0.0, 9.603]], "the_16_nearest_atoms_from_the_guest_by_charge_Å": {"+1": [["Sn", -1.38, -1.88, 0.0], ["Sn", 1.37, 0.93, 1.73], ["Sn", 1.37, 0.93, -1.73], ["O", 2.17, 1.69, 0.0], ["O", -2.19, -0.79, 1.58], ["O", -2.19, -0.79, -1.58], ["O", -0.17, 2.31, 1.62], ["O", -0.16, 2.31, -1.62], ["O", -0.28, -2.57, -1.58], ["O", -0.28, -2.57, 1.59], ["O", -2.61, 1.67, 0.0], ["O", 2.65, -0.66, 1.6], ["O", 2.65, -0.65, -1.6], ["O", 0.28, -0.12, 3.15], ["O", 0.28, -0.12, -3.15], ["Sn", -1.18, 3.16, 0.0]]}}}, "notes": {"on all the methods": ["Charges from +1 to −1 were calculated, in a supercell of 72 atoms whose images lie 9.5 Å apart. There, at one mean-value k-point, away from Γ, VASP relaxed 15 defect structures with PBEsol, and then, with r²SCAN, the best at each charge that the defect held. A relaxation stops, often at its first step in the second functional, once it is predicted to gain under 4 meV more in the first or 8 meV in the second (16 after its first step), and that gain is counted. One that runs out of steps may have up to 50 meV left. The size correction (after Kumagai and Oba) uses a static permittivity of 9.6 to 12.0 by axis. Of the structures in PBEsol, 4 began from random distortions, at a charge of +1. Where PBEsol left other forms near the best there, the lowest few were relaxed in r²SCAN too. That stage found no clearly lower state that is counted.", "At a charge of −1 the extra electrons spread widely from each of the search's usual starting structures that settled in PBEsol, whose conduction band lies too low. So four distorted starting structures were relaxed again at a k-point where that band lies 1.65 eV higher. None gave a settled structure with those electrons localised in the gap. A DX centre isn't ruled out.", "Only the nearest neighbours are listed, so longer bonds may be left out.", "Every value leaves out spin–orbit coupling, which in r²SCAN hardly changes the host's gap.", "The host was relaxed with its symmetry kept. On a coarser k-mesh that both codes took, VASP's gap with the supercell's PAW files differs from our DFT code's in HSE06 by −0.016 eV (−0.5%), and in DD-RSH-CAM by −0.038 eV (−0.9%).", "DD-RSH-CAM's share of exact exchange comes from the electronic permittivity in r²SCAN, and wasn't made self-consistent. Fitted to the screening in the random-phase approximation on r²SCAN's bands, its inverse range is 1.46 Å⁻¹.", "The search can still miss a lower structure. In 91 settled defects of a random sample, twelve further random starting structures at each charge that they held lowered the least energy at some Fermi level by over 0.1 eV in 11, in r²SCAN's first supercell. The median of those falls was 0.4 eV (17% of the gap), and the largest 1.9 eV. Counting unstable charges too, 27 of 424 states fell by over 0.1 eV. This record's values include no such further random structures.", "To scale any error here, 0.1 eV is 3.5% of this crystal's gap in HSE06. The tests and other runs of ours that the methods' notes cite mostly used earlier builds of the programs."], "on r²SCAN": ["Aligned by the mean electrostatic potential, HSE06's valence-band top lies 0.92 eV below r²SCAN's, and its conduction-band bottom 0.13 eV above r²SCAN's, whose gap is 1.80 eV with the supercell's settings. Unless it is said below, a deep level stays put while those edges move, so its depth changes by that edge's shift.", "With r²SCAN, VASP also relaxed the states that are stable or nearly so in a larger supercell, of 144 atoms whose images lie 13.5 Å apart, and corrected them likewise. That changed their energies by −0.05 eV at +1. The results include those changes, while the structures are the first cell's. Any other charge takes the change of the nearest one that was repeated. Counting from the valence-band top, the first cell alone gave (+1/0) shallow, about 0.025 eV from the conduction-band bottom by a hydrogen-like model.", "The level (+1/0) is shallow: no deeper state of its electron was found by a search that began in PBEsol, and a hydrogen-like model with a calculated band mass of 0.22 free-electron masses binds it by roughly 0.025 eV.", "At a charge of +1, it has 3 Sn at 2.33 to 2.39 Å and 5 O at 2.75 to 2.83 Å, where O had 3 Sn at 2.06 Å and 5 O at 2.61 to 2.92 Å, and lies 0.3 Å off the site.", "Cl₂ and O₂ are taken as no richer than at 1000 K and 1 bar, and all else is at 0 K. With the Fermi level less than 0.17 eV above the valence-band top its energy is below zero, so it would form until it had pushed the Fermi level back.", "The supercell's shape and volume were held, and the strain around this Cl reaches its images, so the formation energies may be too high or too low.", "HSE06 often makes so wide a gap too narrow, by a few tenths of an eV or, in the widest, by over 2 eV, so levels may lie further from one edge or both than is given, and one just inside the true gap may be missed. The edges' error also passes into the formation energies of charged states, and of those with a shallow or localised carrier.", "The chemical potentials rest on energies at 0 K in r²SCAN, by our DFT code, of the elements, the host and any competing phases, each relaxed within its symmetry and searched for lower magnetic states in small cells. Those phases were picked from lists of known and predicted crystals by earlier calculations and learned potentials' estimates, so one may have been missed. Unmeasured cells that seem to be only the host with a little of the guest weren't counted.", "The formation energy depends only on the difference between the two chemical potentials, and other pairs may give the same."], "on HSE06": ["Our DFT code then relaxed the perfect cell and two of the defect's structures in HSE06, on the same lattice. The perfect cell's atoms hardly moved. The valence-band top and the gap of 2.86 eV are HSE06's by our DFT code for the crystal's own cell, whose atoms were relaxed likewise, but on a k-mesh and with its symmetry kept. That widened the gap by 0.01 eV.", "At each structure's end our DFT code searched for a lower electronic state, with the net spin free. The atoms were held in that search, so it can miss a state that is lower only once they have moved. For the states that count it found none more than 0.03 eV lower.", "With r²SCAN, VASP also relaxed the states that are stable or nearly so in a larger supercell, of 144 atoms whose images lie 13.5 Å apart, and corrected them likewise. That changed their energies by −0.05 eV at +1. HSE06 wasn't run in that cell, and its energies at those charges are given the same changes. Any other charge takes the change of the nearest one that was repeated.", "As the Fermi level rises through the gap, the defect's charge goes from +1 to 0. (+1/0) is shallow: no deeper state of its electron was found, and a hydrogen-like model with a calculated band mass of 0.22 free-electron masses binds it by roughly 0.025 eV. No negative state was found to be stable in the gap.", "Counting from the valence-band top, the study from r²SCAN's energies, in HSE06's gap of 2.85 eV on r²SCAN's structure, has (+1/0) shallow, about 0.025 eV from the conduction-band bottom by a hydrogen-like model.", "At a charge of +1, it has 3 Sn at 2.36 to 2.40 Å and 5 O at 2.74 to 2.83 Å, where O had 3 Sn at 2.06 Å and 5 O at 2.61 to 2.92 Å, and lies 0.3 Å off the site.", "In HSE06 some of the charge is in a band at a charge of 0, so that state is left out.", "The defect's own relaxation in HSE06 gained 0.02 eV at +1.", "These further numbers aren't settled. A state at a charge of 0 isn't counted, since some of the charge is in a band. If it is counted, then by HSE06's own states, at +1 and 0, (+1/0) lies 0.70 eV inside the conduction band. The energy of so spread an electron depends on the cell. At its one k-point, the perfect crystal's lowest empty level lies 1.00 eV above the conduction-band bottom, and the electron gains up to 0.15 eV by exchange with itself.", "A shallow level's depth isn't the hybrid's own, since the model takes the mass and permittivity that the study in r²SCAN used. HSE06 often makes so wide a gap too narrow, by a few tenths of an eV or, in the widest, by over 2 eV, so levels may lie further from one edge or both than is given, and one just inside the true gap may be missed."], "on DD-RSH-CAM": ["Our DFT code then relaxed the perfect cell and two of the defect's structures in DD-RSH-CAM, on the same lattice. The perfect cell's atoms moved by up to 0.01 Å, which gained 0.02 eV, and the defect's structures were given the same moves beforehand. The valence-band top and the gap of 4.14 eV are DD-RSH-CAM's by our DFT code for the crystal's own cell, whose atoms were relaxed likewise, but on a k-mesh and with its symmetry kept. That widened the gap by 0.02 eV. DD-RSH-CAM's share of exact exchange falls from 100% at short range to 24% at long range, which is the inverse of the crystal's electronic permittivity, and is half way between at 0.3 Å.", "At each structure's end our DFT code searched for a lower electronic state, with the net spin free. The atoms were held in that search, so it can miss a state that is lower only once they have moved. For the states that count it found none more than 0.03 eV lower.", "With r²SCAN, VASP also relaxed the states that are stable or nearly so in a larger supercell, of 144 atoms whose images lie 13.5 Å apart, and corrected them likewise. That changed their energies by −0.05 eV at +1. DD-RSH-CAM wasn't run in that cell, and its energies at those charges are given the same changes. Any other charge takes the change of the nearest one that was repeated.", "As the Fermi level rises through the gap, the defect's charge goes from +1 to 0. (+1/0) is shallow: no deeper state of its electron was found, and a hydrogen-like model with a calculated band mass of 0.22 free-electron masses binds it by roughly 0.025 eV. No negative state was found to be stable in the gap.", "Counting from the valence-band top, the study from r²SCAN's energies, in HSE06's gap of 2.9 eV, has (+1/0) shallow, about 0.025 eV from the conduction-band bottom by a hydrogen-like model.", "At a charge of +1, it has 3 Sn at 2.36 to 2.40 Å and 5 O at 2.74 to 2.84 Å, where O had 3 Sn at 2.06 Å and 5 O at 2.60 to 2.92 Å, and lies 0.3 Å off the site.", "In DD-RSH-CAM some of the charge is in a band at a charge of 0, so that state is left out.", "The defect's own relaxation in DD-RSH-CAM gained 0.04 eV at +1.", "These further numbers aren't settled. A state at a charge of 0 isn't counted, since some of the charge is in a band. If it is counted, then by DD-RSH-CAM's own states, at +1 and 0, (+1/0) lies 0.43 eV inside the conduction band. The energy of so spread an electron depends on the cell. At its one k-point, the perfect crystal's lowest empty level lies 1.07 eV above the conduction-band bottom, and the electron gains up to 0.45 eV by exchange with itself.", "A shallow level's depth isn't the hybrid's own, since the model takes the mass and permittivity that the study in r²SCAN used. In our tests on oxides of Zn, Cd or main-group metals, DD-RSH-CAM's gap was usually wider than the measured one, in nine of them by 0.7 eV on average. So this gap may be too wide, and levels may lie nearer one edge or both than is given."]}, "run_times": ["HSE06 single point, with a search for lower states, in our DFT code (72 atoms): 282 s on 8 vCPUs (AMD EPYC).", "HSE06 relaxation, with a search for lower states, in our DFT code, 3 runs (72 atoms): 135 to 521 s each on 8 vCPUs (AMD EPYC, Intel Xeon).", "HSE06 band edges of the host in our DFT code (6 atoms): 7 s on 16 vCPUs (AMD EPYC).", "HSE06 relaxation of the host's own cell in our DFT code (6 atoms): 16 s on 8 vCPUs (AMD EPYC).", "HSE06 band edges of the host in our DFT code (6 atoms): 15 s on 8 vCPUs (AMD EPYC).", "DD-RSH-CAM single point, with a search for lower states, in our DFT code (72 atoms): 334 s on 8 vCPUs (AMD EPYC).", "DD-RSH-CAM relaxation, with a search for lower states, in our DFT code, 3 runs (72 atoms): 217 to 904 s each on 8 vCPUs (AMD EPYC).", "DD-RSH-CAM band edges of the host in our DFT code (6 atoms): 11 s on 16 vCPUs (AMD EPYC).", "DD-RSH-CAM relaxation of the host's own cell in our DFT code (6 atoms): 16 s on 8 vCPUs (AMD EPYC).", "DD-RSH-CAM band edges of the host in our DFT code (6 atoms): 15 s on 8 vCPUs (AMD EPYC).", "HSE06 single point of a reference in our DFT code, 2 runs (2 atoms): 6 to 10 s each on 8 vCPUs (AMD EPYC).", "r²SCAN single point, with a search for lower states, in our DFT code, 2 runs (72 atoms): 32 to 40 s each on 8 vCPUs (AMD EPYC).", "r²SCAN single point of a reference in our DFT code, 2 runs (2 atoms): 4 to 9 s each on 8 vCPUs (AMD EPYC)."]}